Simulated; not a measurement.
{"formula": "CuZnP2O7", "space_group": "P-1", "property": "effective masses", "method": {"name": "r²SCAN without spin–orbit coupling or phonons, as the bare bands' conductivity masses, averaged over each edge's carriers at 300 K", "program": "The DFT code and BoltzTraP2 26.3.1"}, "notes": ["A carrier's mass is the harmonic mean over directions.", "The distance to the next band is the least at one k-point, among the states within 0.1 eV of the edge.", "The moments are held in their order, which a real crystal may have lost at 300 K. Another order, even of nearly the same energy, can halve or double a heavy mass.", "Values are capped at 50 mₑ. A heavier mass is only rough, and the interpolation's noise can make it far too light.", "The remaining notes are on the crystal's structure and ground state.", "r²SCAN can choose the wrong magnetic order, or give one to a crystal that really has none."], "caution": "Some of these results are doubtful; see the notes after them.", "values": {"electron_mass_mₑ": 27, "electron_masses_by_direction_mₑ": {"at 11° from the normal to the ac plane": 12, "at 13° from a": 48, "at 10° from the normal to the ab plane": "over 50"}, "electron_density_of_states_mass_mₑ": 16, "effective_density_of_conduction_states_at_300_K_per_cm3": 1.5e+21, "distance_to_the_next_conduction_band_of_its_spin_eV": 0.02, "hole_mass_mₑ": 7.9, "hole_masses_by_direction_mₑ": {"at 4° from c": 4.1, "at 8° from [1−10]": 10, "at 11° from [110]": 25}, "hole_density_of_states_mass_mₑ": 7.1, "effective_density_of_valence_states_at_300_K_per_cm3": 4.7e+20, "distance_to_the_next_valence_band_of_its_spin_eV": 0.08}, "structure": {"cell": {"a": 5.368, "b": 6.313, "c": 7.467, "alpha": 81.36, "beta": 88.49, "gamma": 71.92}, "sites": [["Cu", "2i", 0.2232, 0.3408, 0.3218], ["Zn", "2i", 0.1741, 0.8423, 0.8543], ["P", "2i", 0.2729, 0.3028, 0.8804], ["P", "2i", 0.32, 0.8104, 0.4092], ["O", "2i", 0.1028, 0.5485, 0.8218], ["O", "2i", 0.1039, 0.1495, 0.9264], ["O", "2i", 0.1453, 0.0483, 0.3329], ["O", "2i", 0.1962, 0.6313, 0.3913], ["O", "2i", 0.4151, 0.2274, 0.7004], ["O", "2i", 0.4139, 0.8031, 0.6033], ["O", "2i", 0.4663, 0.2847, 0.0282]], "relaxed_in": "r²SCAN", "starting_structure": "a calculated one from the Alexandria database"}, "ground_state": {"method": "r²SCAN", "program": "dft", "energy_above_hull_meV_per_atom": 0, "magnetic_order": "antiferromagnetic"}, "notes_on_the_results": {"notes": ["Electrons: 11.6 mₑ at 11° from the normal to the ac plane, 47.9 at 13° from a and 270 at 10° from the normal to the ab plane, with a harmonic mean of 27.1. Their density-of-states mass, with all bands and valleys, is 15.5 mₑ. At the edge's own wavevector, the next band of its spin lies 0.10 eV higher. Among the states within 0.1 eV of the edge, that vertical distance falls to about 0.02 eV.", "The gap of these bands, 1.72 eV, is well under HSE06's, 4.17, but HSE06 can overstate the gaps of such compounds, so either may be the nearer.", "The magnetic cell is twice as large as the crystal's primitive cell. That folds the bands, so the next band can be the same one, brought from another wavevector.", "The remaining notes are on the crystal's structure and ground state.", "Without a U, the gap in r²SCAN of a compound with moments on an open d shell can be several times too narrow."], "on_the_method": {"known_error": "We have no test on magnets or on bands as narrow as its electrons' and holes', whose masses depend strongly on the functional, and whose real carriers often hop as small polarons."}}, "run_times": {"this_property": ["r²SCAN single point with band energies, 8 runs (44 atoms, 84 k-points, spin-polarised): from 39 s (bands at 2 k-points) to 2.5 min (bands at 160 k-points) on 16 vCPUs (AMD EPYC), summing to 14 min.", "BoltzTraP2, band interpolation and Boltzmann transport (44 atoms, 16 bands, 319 irreducible k-points): 6 s on 4 vCPUs (AMD EPYC).", "Together these used 3.7 vCPU-hours."]}}